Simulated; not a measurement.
{"formula": "PdGa5", "space_group": "I4/mcm", "property": "phonon spectrum", "method": {"name": "harmonic phonons by finite displacements in r²SCAN", "program": "The DFT code for the forces and phonopy 4.13 for the interpolation, with our own scripts for the force constants and sums", "known_error": "In our tests on crystals that r²SCAN makes metals without moments, the entropy at 298 K was typically 2% from the measured one and at worst 13% too low (13 crystals), the highest optical frequency at Γ, without any longitudinal shift, typically 4% and at worst 14% (14), and the zone's boundary wasn't tested."}, "notes": ["The force constants are from frozen waves at 4 distinct wavevectors, on a superlattice that is at least 12 Å across.", "The electrons are smeared by 0.15 eV, which weakens any anomaly that comes from the Fermi surface.", "The sums over the modes are given whether or not the crystal survives to each temperature, and leave out anharmonicity, thermal expansion and the electrons' part.", "The k-points can move a metal's low modes far: in our tests a denser mesh raised one by half in one metal, and made a large imaginary one real in another.", "An instability that the Fermi surface causes between the calculated wavevectors could be missed, as could a weak one to a uniform strain.", "The Debye temperature is that of a Debye spectrum with the same mean frequency, and can lie far from the usual one, which rests on the sound waves.", "The dispersion's lines are in the reciprocal axes of the conventional cell, and run from Γ up to the wave that doubles the primitive cell. A point with * is interpolated, which is least sure for the lowest branches, and can make a real mode imaginary.", "Wavevectors q are in the reciprocal axes of the conventional cell."], "values": {"has_imaginary_modes": false, "highest_frequency_cm-1": 270, "optical_frequencies_at_gamma_cm-1": [41, 41, 60, 60, 80, 80, 82, 87, 87, 97, 97, 97, 115, 119, 119, 122, 125, 133, 139, 145, 145, 156, 158, 158, 174, 175, 176, 178, 181, 181, 184, 251, 264], "frequencies_at_zone_boundary_cm-1": {"q = (1/2, 1/2, 0)": [37, 44, 45, 49, 68, 73, 76, 76, 77, 77, 83, 88, 95, 100, 105, 114, 116, 129, 130, 131, 132, 138, 141, 143, 145, 152, 158, 160, 164, 174, 178, 182, 184, 192, 241, 268], "q = (0, 0, 1)": [39, 39, 46, 46, 54, 54, 71, 75, 75, 78, 83, 83, 101, 101, 117, 119, 121, 121, 126, 129, 132, 140, 140, 143, 143, 158, 165, 165, 166, 174, 175, 176, 176, 187, 238, 270], "q = (1/2, 0, 1/2)": [44, 44, 48, 48, 66, 66, 70, 70, 83, 83, 92, 92, 102, 102, 112, 112, 117, 117, 126, 126, 132, 132, 144, 144, 152, 152, 162, 162, 172, 172, 177, 177, 186, 186, 258, 258]}, "dispersion_cm-1": {"(ζ, 0, 0)": {"ζ = 0": [0, 0, 0, 41, 41, 60, 60, 80, 80, 82, 87, 87, 97, 97, 97, 115, 119, 119, 122, 125, 133, 139, 145, 145, 156, 158, 158, 173, 175, 176, 178, 181, 181, 184, 251, 264], "ζ = 1/2*": [33, 41, 44, 58, 62, 67, 70, 70, 77, 82, 94, 95, 96, 98, 99, 105, 124, 125, 126, 130, 139, 140, 143, 146, 148, 157, 157, 166, 170, 170, 173, 182, 184, 191, 243, 268], "ζ = 1": [39, 39, 46, 46, 54, 54, 71, 75, 75, 78, 83, 83, 101, 101, 117, 119, 121, 121, 126, 129, 132, 140, 140, 143, 143, 158, 165, 165, 166, 174, 175, 176, 176, 187, 238, 270]}, "(ζ, ζ, 0)": {"ζ = 0": [0, 0, 0, 41, 41, 60, 60, 80, 80, 82, 87, 87, 97, 97, 97, 115, 119, 119, 122, 125, 133, 139, 145, 145, 156, 158, 158, 173, 175, 176, 178, 181, 181, 184, 251, 264], "ζ = 1/4*": [31, 39, 51, 51, 57, 62, 73, 73, 78, 80, 82, 91, 94, 98, 99, 110, 122, 125, 126, 127, 133, 139, 140, 149, 150, 158, 161, 161, 172, 173, 181, 181, 182, 190, 246, 266], "ζ = 1/2": [37, 44, 45, 49, 68, 73, 76, 76, 77, 77, 83, 88, 95, 100, 105, 114, 116, 129, 130, 131, 132, 138, 141, 143, 145, 152, 158, 160, 164, 174, 178, 182, 184, 192, 241, 268]}, "(0, 0, ζ)": {"ζ = 0": [0, 0, 0, 41, 41, 60, 60, 80, 80, 82, 87, 87, 97, 97, 97, 115, 119, 119, 122, 125, 133, 139, 145, 145, 156, 158, 158, 173, 175, 176, 178, 181, 181, 184, 251, 264], "ζ = 1/2*": [29, 29, 47, 47, 52, 52, 77, 77, 78, 79, 87, 87, 98, 98, 106, 117, 123, 123, 123, 127, 132, 132, 138, 139, 139, 166, 168, 168, 171, 175, 175, 178, 179, 182, 254, 261], "ζ = 1": [39, 39, 46, 46, 54, 54, 71, 75, 75, 78, 83, 83, 101, 101, 117, 119, 121, 121, 126, 129, 132, 140, 140, 143, 143, 158, 165, 165, 166, 174, 175, 176, 176, 187, 238, 270]}}, "density_of_states": {"bin_width_cm-1": 20, "percent_of_modes": [0, 2, 11, 11, 13, 9, 15, 11, 15, 6, 0, 0, 3, 2]}, "mean_frequency_cm-1": 124, "mean_frequency_by_element_cm-1": {"Pd": 129, "Ga": 123}, "debye_temperature_of_the_mean_frequency_K": 238, "widest_gap_cm-1": 45, "branch_groups": [{"branches": 34, "range_cm-1": [0, 193], "kinetic_energy_percent": {"Ga": 84, "Pd": 16}}, {"branches": 2, "range_cm-1": [238, 270], "kinetic_energy_percent": {"Ga": 79, "Pd": 21}}], "zero_point_energy_meV_per_atom": 23.0, "vibrational_free_energy_meV_per_atom": {"50 K": 22, "100 K": 16, "200 K": -10, "298 K": -47, "600 K": -204, "1000 K": -473}, "vibrational_entropy_J_per_K_mol_atoms": {"50 K": 6.2, "100 K": 16.6, "200 K": 31.4, "298 K": 40.9, "600 K": 58.0, "1000 K": 70.7}, "isochoric_heat_capacity_J_per_K_mol_atoms": {"50 K": 10.8, "100 K": 19.0, "200 K": 23.1, "298 K": 24.1, "600 K": 24.7, "1000 K": 24.9}, "isochoric_specific_heat_at_298_K_J_per_g_K": 0.318, "mean_on_site_force_constant_N_per_m": {"Pd": 122, "Ga": 74}, "rms_displacement_along_one_axis_at_298_K_Å": {"Pd": 0.087, "Ga": 0.123}, "rms_displacement_along_one_axis_at_0_K_Å": {"Pd": 0.038, "Ga": 0.05}, "rms_displacement_by_axis_at_298_K_Å": {"Pd": {"c": 0.083, "perpendicular to c": 0.089}, "Ga": {"c": 0.113, "perpendicular to c": 0.128}}}, "measured": ["Measured: Debye temperature 304 K (single crystal, calorimetric, T³ term of normal-state heat capacity)."], "structure": {"cell": {"a": 6.434, "c": 9.916}, "sites": [["Pd", "4a", 0, 0, 0.25], ["Ga", "4c", 0, 0, 0], ["Ga", "16l", 0.1453, 0.6453, 0.1395]], "relaxed_in": "r²SCAN", "starting_structure": "a measured one from the Crystallography Open Database"}, "ground_state": {"method": "r²SCAN", "program": "dft", "energy_above_hull_meV_per_atom": 12, "magnetic_order": "none"}, "notes_on_the_results": {"notes": ["The zone's boundary is listed only where a wave doubles the cell. The softest mode there has 100% of its kinetic energy on Ga, and moves the atoms mostly perpendicular to c. Ga moves furthest."]}, "run_times": {"this_property": ["r²SCAN single point (12 atoms, 8×8×8 k-mesh): 41 s on 4 vCPUs (Intel Xeon).", "r²SCAN single point, 27 runs: from 51 s (12 atoms, 8×8×8 k-mesh) to 3.3 min (24 atoms, 256 k-points) on 16 vCPUs, summing to 51 min.", "phonopy, phonon spectrum and thermal properties from given force constants (12 atoms): 2 s on 4 vCPUs (AMD EPYC).", "phonopy, phonon density of states from given force constants (12 atoms): 2 s on 4 vCPUs (AMD EPYC).", "phonopy, phonon dispersion from given force constants (12 atoms): 1 s on 4 vCPUs (AMD EPYC).", "Together these used 14 vCPU-hours."]}}